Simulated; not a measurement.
{"series": "O K edges: perfect cells of amorphous InGaZnO₄", "what_changes": "the cell, or the atom", "about": "These values are gathered from the members' own records, and the series may have further members that aren't given here. A pair of members is compared in the methods that have both. The methods disagree on it if two put it in opposite orders, each by more than any stated margin, and it's otherwise too close to tell if one is within that margin. Signs are counted likewise. A percentage is null where the mean size is within the margin. Agreement between methods doesn't show that they're right.", "quantities": [{"quantity": "the edge of an O drawn at random, in eV", "methods_and_checks": ["Plane-wave PAW DFT in VASP 6.6.1, with the potentials In_d, Ga_d_GW, Zn, O and H, at 450 eV, in a periodic amorphous cell of about 72 metal atoms, made self-consistent at the one k-point (¼, ¼, ¼). Each run begins with a rough one in PBEsol, which in a charged cell gives a BRMIX warning, as it starts from neutral atoms. Every run is a single point at a structure that r²SCAN relaxed in our DFT code, in a cell that a learned potential had quenched. The O K edge is the absorption of X-rays by one O's 1s electron, in the dipole approximation, as the mean of three polarisations. The cell is made self-consistent, without spin, with a whole 1s electron or half of one taken from that O and from the cell, in the meta-GGA r²SCAN or LAK. With that density held, the empty levels are found at four special k-points. A line's energy is its level, plus the cost in total energy of the whole hole in the same functional, plus one constant for each method, which puts crystalline ZnO's highest peak at 537.6 eV, the median of seven published spectra, which span 1.1 eV. Lines are Gaussians, 1 eV wide at half height, and there are no vibrations or excitations of a second electron. Everything is for 528 to 548 eV. The edge is where the cross-section first reaches 0.25 Mb, the mean energy is weighted by it, and a peak is a maximum that stands out by 3% of the highest. An initial-state shift is the depth of r²SCAN's 1s level with no hole, less the mean in the perfect cell. The O were drawn at random. In, Ga and Zn count as bonded to O within 2.65, 2.35 and 2.5 Å, and to H within 2.45, 2.2 and 2.25, and H to O within 1.3. At three sites in r²SCAN with a whole hole, a 3×3×3 mesh in place of the four k-points changed the cross-section by 1% on average, and moved the edge and peaks by at most 0.1 eV, though a faint peak can come or go. No larger cell was tried, and no second code has repeated a spectrum. Six measured peaks of crystalline β-Ga₂O₃, In₂O₃ and Mg(OH)₂ were compared with our nearest ones. On the scale that we had fixed beforehand, from the highest peaks of ZnO and MgO, r²SCAN's with a whole hole were 1.0 eV off on average, or 30% of the peaks' spacing, which misses our bar of 15%. That matched different peaks of MgO, so after seeing the spectra we set the scale here on ZnO alone. On it the miss is 0.5 eV (15%) with a whole hole in either functional, which is no fresh test. Half a hole does as well on the oxides, but gives no separate first peak in the hydroxide. The heights weren't checked, and we found no measured spectrum of a film like these or of a defect."], "members": [{"member": "cell 1, O 113 (InGa2Zn)", "r²SCAN, whole hole": 532.17, "r²SCAN, half a hole": 532.15, "LAK, whole hole": 532.09}, {"member": "cell 1, O 117 (In2Zn2)", "r²SCAN, whole hole": 531.81, "r²SCAN, half a hole": 531.62, "LAK, whole hole": 531.78}, {"member": "cell 1, O 124 (InZn3)", "r²SCAN, whole hole": 531.86, "r²SCAN, half a hole": 531.7, "LAK, whole hole": 531.76}, {"member": "cell 1, O 127 (InGaZn)", "r²SCAN, whole hole": 531.99, "r²SCAN, half a hole": 531.88, "LAK, whole hole": 531.92}, {"member": "cell 1, O 142 (In3Ga)", "r²SCAN, whole hole": 531.78, "r²SCAN, half a hole": 531.57, "LAK, whole hole": 531.78}, {"member": "cell 1, O 163 (In2GaZn)", "r²SCAN, whole hole": 532.52, "r²SCAN, half a hole": 532.4, "LAK, whole hole": 532.49}, {"member": "cell 1, O 80 (InGa2)", "r²SCAN, whole hole": 532.38, "r²SCAN, half a hole": 532.53, "LAK, whole hole": 532.37}, {"member": "cell 1, O 84 (In2GaZn)", "r²SCAN, whole hole": 532.11, "r²SCAN, half a hole": 531.99, "LAK, whole hole": 532.05}, {"member": "cell 2, O 106 (InGaZn)", "r²SCAN, whole hole": 531.92, "r²SCAN, half a hole": 531.86, "LAK, whole hole": 531.83}, {"member": "cell 2, O 108 (InGaZn2)", "r²SCAN, whole hole": 531.78, "r²SCAN, half a hole": 531.6, "LAK, whole hole": 531.69}, {"member": "cell 2, O 140 (In2Zn2)", "r²SCAN, whole hole": 531.75, "r²SCAN, half a hole": 531.58, "LAK, whole hole": 531.69}, {"member": "cell 2, O 142 (In3Zn)", "r²SCAN, whole hole": 531.85, "r²SCAN, half a hole": 531.67, "LAK, whole hole": 531.8}, {"member": "cell 2, O 143 (In3Zn)", "r²SCAN, whole hole": 531.91, "r²SCAN, half a hole": 531.76, "LAK, whole hole": 531.89}, {"member": "cell 2, O 165 (In4)", "r²SCAN, whole hole": 531.65, "r²SCAN, half a hole": 531.47, "LAK, whole hole": 531.61}, {"member": "cell 2, O 166 (InGaZn2)", "r²SCAN, whole hole": 532.64, "r²SCAN, half a hole": 532.61, "LAK, whole hole": 532.59}, {"member": "cell 2, O 75 (In2GaZn)", "r²SCAN, whole hole": 531.66, "r²SCAN, half a hole": 531.59, "LAK, whole hole": 531.6}, {"member": "cell 3, O 109 (InZn3)", "r²SCAN, whole hole": 531.81, "r²SCAN, half a hole": 531.7, "LAK, whole hole": 531.78}, {"member": "cell 3, O 131 (In2Ga2)", "r²SCAN, whole hole": 532.55, "r²SCAN, half a hole": 532.49, "LAK, whole hole": 532.46}, {"member": "cell 3, O 132 (In2Zn2)", "r²SCAN, whole hole": 531.73, "r²SCAN, half a hole": 531.52, "LAK, whole hole": 531.69}, {"member": "cell 3, O 138 (InGa2Zn)", "r²SCAN, whole hole": 532.92, "r²SCAN, half a hole": 532.95, "LAK, whole hole": 532.91}, {"member": "cell 3, O 141 (InGaZn)", "r²SCAN, whole hole": 531.91, "r²SCAN, half a hole": 531.84, "LAK, whole hole": 531.9}, {"member": "cell 3, O 76 (In2GaZn)", "r²SCAN, whole hole": 532.18, "r²SCAN, half a hole": 531.97, "LAK, whole hole": 532.14}, {"member": "cell 3, O 82 (Ga2Zn)", "r²SCAN, whole hole": 532.78, "r²SCAN, half a hole": 533.08, "LAK, whole hole": 532.85}, {"member": "cell 3, O 85 (InGaZn)", "r²SCAN, whole hole": 531.66, "r²SCAN, half a hole": 531.51, "LAK, whole hole": 531.64}, {"member": "cell 4, O 113 (Ga3)", "r²SCAN, whole hole": 532.69, "r²SCAN, half a hole": 532.81, "LAK, whole hole": 532.65}, {"member": "cell 4, O 126 (In3)", "r²SCAN, whole hole": 531.16, "r²SCAN, half a hole": 531.03, "LAK, whole hole": 531.11}, {"member": "cell 4, O 131 (In3Ga)", "r²SCAN, whole hole": 532.22, "r²SCAN, half a hole": 532.06, "LAK, whole hole": 532.21}, {"member": "cell 4, O 133 (InGaZn)", "r²SCAN, whole hole": 532.14, "r²SCAN, half a hole": 532.14, "LAK, whole hole": 532.11}, {"member": "cell 4, O 153 (In2GaZn)", "r²SCAN, whole hole": 531.85, "r²SCAN, half a hole": 531.76, "LAK, whole hole": 531.83}, {"member": "cell 4, O 155 (InGa3)", "r²SCAN, whole hole": 532.75, "r²SCAN, half a hole": 532.73, "LAK, whole hole": 532.77}, {"member": "cell 4, O 163 (InGaZn)", "r²SCAN, whole hole": 532.06, "r²SCAN, half a hole": 531.98, "LAK, whole hole": 532.0}, {"member": "cell 4, O 92 (In3Zn)", "r²SCAN, whole hole": 532.13, "r²SCAN, half a hole": 531.99, "LAK, whole hole": 532.05}, {"member": "cell 5, O 100 (InGaZn)", "r²SCAN, whole hole": 531.54, "r²SCAN, half a hole": 531.48, "LAK, whole hole": 531.53}, {"member": "cell 5, O 107 (GaZn2)", "r²SCAN, whole hole": 531.84, "r²SCAN, half a hole": 531.85, "LAK, whole hole": 531.79}, {"member": "cell 5, O 108 (InGaZn)", "r²SCAN, whole hole": 531.61, "r²SCAN, half a hole": 531.51, "LAK, whole hole": 531.53}, {"member": "cell 5, O 118 (Ga2Zn)", "r²SCAN, whole hole": 532.69, "r²SCAN, half a hole": 532.78, "LAK, whole hole": 532.63}, {"member": "cell 5, O 155 (InGa2)", "r²SCAN, whole hole": 532.4, "r²SCAN, half a hole": 532.35, "LAK, whole hole": 532.36}, {"member": "cell 5, O 162 (Ga2Zn)", "r²SCAN, whole hole": 532.73, "r²SCAN, half a hole": 532.77, "LAK, whole hole": 532.67}, {"member": "cell 5, O 79 (InGaZn)", "r²SCAN, whole hole": 531.85, "r²SCAN, half a hole": 531.79, "LAK, whole hole": 531.76}, {"member": "cell 5, O 92 (In3Ga)", "r²SCAN, whole hole": 532.52, "r²SCAN, half a hole": 532.42, "LAK, whole hole": 532.5}, {"member": "cell 6, O 109 (InGa2)", "r²SCAN, whole hole": 532.1, "r²SCAN, half a hole": 532.04, "LAK, whole hole": 532.02}, {"member": "cell 6, O 115 (In2GaZn)", "r²SCAN, whole hole": 531.97, "r²SCAN, half a hole": 531.86, "LAK, whole hole": 531.91}, {"member": "cell 6, O 120 (Zn4)", "r²SCAN, whole hole": 532.01, "r²SCAN, half a hole": 531.91, "LAK, whole hole": 531.89}, {"member": "cell 6, O 126 (InGaZn)", "r²SCAN, whole hole": 531.98, "r²SCAN, half a hole": 531.91, "LAK, whole hole": 531.93}, {"member": "cell 6, O 131 (InGaZn2)", "r²SCAN, whole hole": 532.46, "r²SCAN, half a hole": 532.37, "LAK, whole hole": 532.33}, {"member": "cell 6, O 138 (InGaZn2)", "r²SCAN, whole hole": 532.59, "r²SCAN, half a hole": 532.4, "LAK, whole hole": 532.58}, {"member": "cell 6, O 74 (GaZn3)", "r²SCAN, whole hole": 533.12, "r²SCAN, half a hole": 533.17, "LAK, whole hole": 533.02}, {"member": "cell 6, O 99 (In3GaZn)", "r²SCAN, whole hole": 531.89, "r²SCAN, half a hole": 531.65, "LAK, whole hole": 531.83}, {"member": "cell 7, O 112 (InGaZn2)", "r²SCAN, whole hole": 531.79, "r²SCAN, half a hole": 531.66, "LAK, whole hole": 531.73}, {"member": "cell 7, O 125 (InGaZn)", "r²SCAN, whole hole": 531.68, "r²SCAN, half a hole": 531.5, "LAK, whole hole": 531.65}, {"member": "cell 7, O 136 (InGa2)", "r²SCAN, whole hole": 532.39, "r²SCAN, half a hole": 532.29, "LAK, whole hole": 532.34}, {"member": "cell 7, O 140 (In2Ga)", "r²SCAN, whole hole": 532.06, "r²SCAN, half a hole": 532.01, "LAK, whole hole": 532.04}, {"member": "cell 7, O 141 (Ga2Zn)", "r²SCAN, whole hole": 533.13, "r²SCAN, half a hole": 533.19, "LAK, whole hole": 533.11}, {"member": "cell 7, O 164 (In3Zn)", "r²SCAN, whole hole": 531.66, "r²SCAN, half a hole": 531.53, "LAK, whole hole": 531.58}, {"member": "cell 7, O 84 (Ga3Zn)", "r²SCAN, whole hole": 533.11, "r²SCAN, half a hole": 533.16, "LAK, whole hole": 533.07}, {"member": "cell 7, O 98 (InGaZn2)", "r²SCAN, whole hole": 532.24, "r²SCAN, half a hole": 532.11, "LAK, whole hole": 532.22}, {"member": "cell 8, O 105 (InGaZn2)", "r²SCAN, whole hole": 532.42, "r²SCAN, half a hole": 532.39, "LAK, whole hole": 532.37}, {"member": "cell 8, O 118 (In2Ga2)", "r²SCAN, whole hole": 532.44, "r²SCAN, half a hole": 532.32, "LAK, whole hole": 532.43}, {"member": "cell 8, O 120 (In2Ga)", "r²SCAN, whole hole": 531.96, "r²SCAN, half a hole": 531.86, "LAK, whole hole": 531.92}, {"member": "cell 8, O 132 (InGa2Zn)", "r²SCAN, whole hole": 533.11, "r²SCAN, half a hole": 533.04, "LAK, whole hole": 533.06}, {"member": "cell 8, O 133 (GaZn3)", "r²SCAN, whole hole": 532.17, "r²SCAN, half a hole": 532.09, "LAK, whole hole": 532.1}, {"member": "cell 8, O 155 (In3Zn)", "r²SCAN, whole hole": 531.32, "r²SCAN, half a hole": 531.23, "LAK, whole hole": 531.26}, {"member": "cell 8, O 163 (InGa2)", "r²SCAN, whole hole": 532.55, "r²SCAN, half a hole": 532.58, "LAK, whole hole": 532.51}, {"member": "cell 8, O 86 (Ga2Zn)", "r²SCAN, whole hole": 532.34, "r²SCAN, half a hole": 532.25, "LAK, whole hole": 532.32}], "agreement": {"margin": 0.1, "all methods": {"on_each_member's_sign": {"agree": 64, "disagree": 0}, "on_each_pair's_order": {"agree": 1648, "disagree": 4, "too_close_to_tell": 364}}, "r²SCAN, half a hole against r²SCAN, whole hole": {"on_each_member's_sign": {"agree": 64, "disagree": 0}, "on_each_pair's_order": {"agree": 1679, "disagree": 4, "too_close_to_tell": 333}, "mean_difference": -0.0778, "mean_absolute_difference_as_percent_of_the_mean_size": 0.0, "mean_absolute_difference_in_changes_between_members_as_percent_of_their_mean_size": 20.1}, "LAK, whole hole against r²SCAN, whole hole": {"on_each_member's_sign": {"agree": 64, "disagree": 0}, "on_each_pair's_order": {"agree": 1706, "disagree": 0, "too_close_to_tell": 310}, "mean_difference": -0.0462, "mean_absolute_difference_as_percent_of_the_mean_size": 0.0, "mean_absolute_difference_in_changes_between_members_as_percent_of_their_mean_size": 7.2}}}, {"quantity": "the mean energy of an O drawn at random, in eV", "methods_and_checks": ["Plane-wave PAW DFT in VASP 6.6.1, with the potentials In_d, Ga_d_GW, Zn, O and H, at 450 eV, in a periodic amorphous cell of about 72 metal atoms, made self-consistent at the one k-point (¼, ¼, ¼). Each run begins with a rough one in PBEsol, which in a charged cell gives a BRMIX warning, as it starts from neutral atoms. Every run is a single point at a structure that r²SCAN relaxed in our DFT code, in a cell that a learned potential had quenched. The O K edge is the absorption of X-rays by one O's 1s electron, in the dipole approximation, as the mean of three polarisations. The cell is made self-consistent, without spin, with a whole 1s electron or half of one taken from that O and from the cell, in the meta-GGA r²SCAN or LAK. With that density held, the empty levels are found at four special k-points. A line's energy is its level, plus the cost in total energy of the whole hole in the same functional, plus one constant for each method, which puts crystalline ZnO's highest peak at 537.6 eV, the median of seven published spectra, which span 1.1 eV. Lines are Gaussians, 1 eV wide at half height, and there are no vibrations or excitations of a second electron. Everything is for 528 to 548 eV. The edge is where the cross-section first reaches 0.25 Mb, the mean energy is weighted by it, and a peak is a maximum that stands out by 3% of the highest. An initial-state shift is the depth of r²SCAN's 1s level with no hole, less the mean in the perfect cell. The O were drawn at random. In, Ga and Zn count as bonded to O within 2.65, 2.35 and 2.5 Å, and to H within 2.45, 2.2 and 2.25, and H to O within 1.3. At three sites in r²SCAN with a whole hole, a 3×3×3 mesh in place of the four k-points changed the cross-section by 1% on average, and moved the edge and peaks by at most 0.1 eV, though a faint peak can come or go. No larger cell was tried, and no second code has repeated a spectrum. Six measured peaks of crystalline β-Ga₂O₃, In₂O₃ and Mg(OH)₂ were compared with our nearest ones. On the scale that we had fixed beforehand, from the highest peaks of ZnO and MgO, r²SCAN's with a whole hole were 1.0 eV off on average, or 30% of the peaks' spacing, which misses our bar of 15%. That matched different peaks of MgO, so after seeing the spectra we set the scale here on ZnO alone. On it the miss is 0.5 eV (15%) with a whole hole in either functional, which is no fresh test. Half a hole does as well on the oxides, but gives no separate first peak in the hydroxide. The heights weren't checked, and we found no measured spectrum of a film like these or of a defect."], "members": [{"member": "cell 1, O 113 (InGa2Zn)", "r²SCAN, whole hole": 538.31, "r²SCAN, half a hole": 538.66, "LAK, whole hole": 538.28}, {"member": "cell 1, O 117 (In2Zn2)", "r²SCAN, whole hole": 538.55, "r²SCAN, half a hole": 538.78, "LAK, whole hole": 538.51}, {"member": "cell 1, O 124 (InZn3)", "r²SCAN, whole hole": 538.27, "r²SCAN, half a hole": 538.44, "LAK, whole hole": 538.18}, {"member": "cell 1, O 127 (InGaZn)", "r²SCAN, whole hole": 538.65, "r²SCAN, half a hole": 538.96, "LAK, whole hole": 538.62}, {"member": "cell 1, O 142 (In3Ga)", "r²SCAN, whole hole": 538.51, "r²SCAN, half a hole": 538.72, "LAK, whole hole": 538.52}, {"member": "cell 1, O 163 (In2GaZn)", "r²SCAN, whole hole": 538.91, "r²SCAN, half a hole": 539.3, "LAK, whole hole": 538.91}, {"member": "cell 1, O 80 (InGa2)", "r²SCAN, whole hole": 538.58, "r²SCAN, half a hole": 538.84, "LAK, whole hole": 538.56}, {"member": "cell 1, O 84 (In2GaZn)", "r²SCAN, whole hole": 538.32, "r²SCAN, half a hole": 538.57, "LAK, whole hole": 538.3}, {"member": "cell 2, O 106 (InGaZn)", "r²SCAN, whole hole": 538.62, "r²SCAN, half a hole": 538.94, "LAK, whole hole": 538.58}, {"member": "cell 2, O 108 (InGaZn2)", "r²SCAN, whole hole": 538.48, "r²SCAN, half a hole": 538.72, "LAK, whole hole": 538.45}, {"member": "cell 2, O 140 (In2Zn2)", "r²SCAN, whole hole": 538.35, "r²SCAN, half a hole": 538.67, "LAK, whole hole": 538.31}, {"member": "cell 2, O 142 (In3Zn)", "r²SCAN, whole hole": 538.28, "r²SCAN, half a hole": 538.45, "LAK, whole hole": 538.26}, {"member": "cell 2, O 143 (In3Zn)", "r²SCAN, whole hole": 538.45, "r²SCAN, half a hole": 538.7, "LAK, whole hole": 538.44}, {"member": "cell 2, O 165 (In4)", "r²SCAN, whole hole": 538.0, "r²SCAN, half a hole": 538.07, "LAK, whole hole": 537.99}, {"member": "cell 2, O 166 (InGaZn2)", "r²SCAN, whole hole": 538.15, "r²SCAN, half a hole": 538.5, "LAK, whole hole": 538.1}, {"member": "cell 2, O 75 (In2GaZn)", "r²SCAN, whole hole": 538.4, "r²SCAN, half a hole": 538.61, "LAK, whole hole": 538.39}, {"member": "cell 3, O 109 (InZn3)", "r²SCAN, whole hole": 538.37, "r²SCAN, half a hole": 538.66, "LAK, whole hole": 538.34}, {"member": "cell 3, O 131 (In2Ga2)", "r²SCAN, whole hole": 538.87, "r²SCAN, half a hole": 539.16, "LAK, whole hole": 538.84}, {"member": "cell 3, O 132 (In2Zn2)", "r²SCAN, whole hole": 538.35, "r²SCAN, half a hole": 538.58, "LAK, whole hole": 538.33}, {"member": "cell 3, O 138 (InGa2Zn)", "r²SCAN, whole hole": 538.52, "r²SCAN, half a hole": 538.89, "LAK, whole hole": 538.49}, {"member": "cell 3, O 141 (InGaZn)", "r²SCAN, whole hole": 538.51, "r²SCAN, half a hole": 538.72, "LAK, whole hole": 538.48}, {"member": "cell 3, O 76 (In2GaZn)", "r²SCAN, whole hole": 538.48, "r²SCAN, half a hole": 538.71, "LAK, whole hole": 538.47}, {"member": "cell 3, O 82 (Ga2Zn)", "r²SCAN, whole hole": 538.95, "r²SCAN, half a hole": 539.45, "LAK, whole hole": 538.91}, {"member": "cell 3, O 85 (InGaZn)", "r²SCAN, whole hole": 538.5, "r²SCAN, half a hole": 538.75, "LAK, whole hole": 538.45}, {"member": "cell 4, O 113 (Ga3)", "r²SCAN, whole hole": 538.9, "r²SCAN, half a hole": 539.31, "LAK, whole hole": 538.89}, {"member": "cell 4, O 126 (In3)", "r²SCAN, whole hole": 538.0, "r²SCAN, half a hole": 538.14, "LAK, whole hole": 537.96}, {"member": "cell 4, O 131 (In3Ga)", "r²SCAN, whole hole": 538.66, "r²SCAN, half a hole": 538.81, "LAK, whole hole": 538.66}, {"member": "cell 4, O 133 (InGaZn)", "r²SCAN, whole hole": 538.62, "r²SCAN, half a hole": 538.94, "LAK, whole hole": 538.57}, {"member": "cell 4, O 153 (In2GaZn)", "r²SCAN, whole hole": 538.7, "r²SCAN, half a hole": 539.0, "LAK, whole hole": 538.7}, {"member": "cell 4, O 155 (InGa3)", "r²SCAN, whole hole": 539.22, "r²SCAN, half a hole": 539.61, "LAK, whole hole": 539.25}, {"member": "cell 4, O 163 (InGaZn)", "r²SCAN, whole hole": 538.19, "r²SCAN, half a hole": 538.49, "LAK, whole hole": 538.12}, {"member": "cell 4, O 92 (In3Zn)", "r²SCAN, whole hole": 538.47, "r²SCAN, half a hole": 538.68, "LAK, whole hole": 538.41}, {"member": "cell 5, O 100 (InGaZn)", "r²SCAN, whole hole": 538.71, "r²SCAN, half a hole": 538.93, "LAK, whole hole": 538.66}, {"member": "cell 5, O 107 (GaZn2)", "r²SCAN, whole hole": 538.68, "r²SCAN, half a hole": 538.92, "LAK, whole hole": 538.63}, {"member": "cell 5, O 108 (InGaZn)", "r²SCAN, whole hole": 538.41, "r²SCAN, half a hole": 538.73, "LAK, whole hole": 538.36}, {"member": "cell 5, O 118 (Ga2Zn)", "r²SCAN, whole hole": 538.38, "r²SCAN, half a hole": 538.81, "LAK, whole hole": 538.29}, {"member": "cell 5, O 155 (InGa2)", "r²SCAN, whole hole": 538.41, "r²SCAN, half a hole": 538.75, "LAK, whole hole": 538.41}, {"member": "cell 5, O 162 (Ga2Zn)", "r²SCAN, whole hole": 538.51, "r²SCAN, half a hole": 538.89, "LAK, whole hole": 538.46}, {"member": "cell 5, O 79 (InGaZn)", "r²SCAN, whole hole": 538.43, "r²SCAN, half a hole": 538.7, "LAK, whole hole": 538.37}, {"member": "cell 5, O 92 (In3Ga)", "r²SCAN, whole hole": 538.67, "r²SCAN, half a hole": 539.06, "LAK, whole hole": 538.68}, {"member": "cell 6, O 109 (InGa2)", "r²SCAN, whole hole": 539.05, "r²SCAN, half a hole": 539.38, "LAK, whole hole": 539.03}, {"member": "cell 6, O 115 (In2GaZn)", "r²SCAN, whole hole": 538.43, "r²SCAN, half a hole": 538.73, "LAK, whole hole": 538.38}, {"member": "cell 6, O 120 (Zn4)", "r²SCAN, whole hole": 538.7, "r²SCAN, half a hole": 538.96, "LAK, whole hole": 538.63}, {"member": "cell 6, O 126 (InGaZn)", "r²SCAN, whole hole": 538.56, "r²SCAN, half a hole": 538.85, "LAK, whole hole": 538.53}, {"member": "cell 6, O 131 (InGaZn2)", "r²SCAN, whole hole": 538.59, "r²SCAN, half a hole": 538.96, "LAK, whole hole": 538.56}, {"member": "cell 6, O 138 (InGaZn2)", "r²SCAN, whole hole": 538.52, "r²SCAN, half a hole": 538.84, "LAK, whole hole": 538.49}, {"member": "cell 6, O 74 (GaZn3)", "r²SCAN, whole hole": 538.73, "r²SCAN, half a hole": 539.14, "LAK, whole hole": 538.69}, {"member": "cell 6, O 99 (In3GaZn)", "r²SCAN, whole hole": 537.96, "r²SCAN, half a hole": 538.23, "LAK, whole hole": 537.97}, {"member": "cell 7, O 112 (InGaZn2)", "r²SCAN, whole hole": 538.38, "r²SCAN, half a hole": 538.61, "LAK, whole hole": 538.37}, {"member": "cell 7, O 125 (InGaZn)", "r²SCAN, whole hole": 538.82, "r²SCAN, half a hole": 539.1, "LAK, whole hole": 538.81}, {"member": "cell 7, O 136 (InGa2)", "r²SCAN, whole hole": 538.81, "r²SCAN, half a hole": 539.24, "LAK, whole hole": 538.78}, {"member": "cell 7, O 140 (In2Ga)", "r²SCAN, whole hole": 538.36, "r²SCAN, half a hole": 538.7, "LAK, whole hole": 538.3}, {"member": "cell 7, O 141 (Ga2Zn)", "r²SCAN, whole hole": 538.74, "r²SCAN, half a hole": 539.18, "LAK, whole hole": 538.72}, {"member": "cell 7, O 164 (In3Zn)", "r²SCAN, whole hole": 538.26, "r²SCAN, half a hole": 538.5, "LAK, whole hole": 538.23}, {"member": "cell 7, O 84 (Ga3Zn)", "r²SCAN, whole hole": 538.81, "r²SCAN, half a hole": 539.28, "LAK, whole hole": 538.81}, {"member": "cell 7, O 98 (InGaZn2)", "r²SCAN, whole hole": 539.12, "r²SCAN, half a hole": 539.53, "LAK, whole hole": 539.13}, {"member": "cell 8, O 105 (InGaZn2)", "r²SCAN, whole hole": 538.81, "r²SCAN, half a hole": 539.11, "LAK, whole hole": 538.77}, {"member": "cell 8, O 118 (In2Ga2)", "r²SCAN, whole hole": 539.15, "r²SCAN, half a hole": 539.53, "LAK, whole hole": 539.18}, {"member": "cell 8, O 120 (In2Ga)", "r²SCAN, whole hole": 538.78, "r²SCAN, half a hole": 539.08, "LAK, whole hole": 538.76}, {"member": "cell 8, O 132 (InGa2Zn)", "r²SCAN, whole hole": 538.83, "r²SCAN, half a hole": 539.25, "LAK, whole hole": 538.82}, {"member": "cell 8, O 133 (GaZn3)", "r²SCAN, whole hole": 538.68, "r²SCAN, half a hole": 538.94, "LAK, whole hole": 538.62}, {"member": "cell 8, O 155 (In3Zn)", "r²SCAN, whole hole": 538.3, "r²SCAN, half a hole": 538.41, "LAK, whole hole": 538.29}, {"member": "cell 8, O 163 (InGa2)", "r²SCAN, whole hole": 538.36, "r²SCAN, half a hole": 538.78, "LAK, whole hole": 538.29}, {"member": "cell 8, O 86 (Ga2Zn)", "r²SCAN, whole hole": 538.81, "r²SCAN, half a hole": 539.28, "LAK, whole hole": 538.81}], "agreement": {"margin": 0.1, "all methods": {"on_each_member's_sign": {"agree": 64, "disagree": 0}, "on_each_pair's_order": {"agree": 1438, "disagree": 2, "too_close_to_tell": 576}}, "r²SCAN, half a hole against r²SCAN, whole hole": {"on_each_member's_sign": {"agree": 64, "disagree": 0}, "on_each_pair's_order": {"agree": 1471, "disagree": 0, "too_close_to_tell": 545}, "mean_difference": 0.302, "mean_absolute_difference_as_percent_of_the_mean_size": 0.1, "mean_absolute_difference_in_changes_between_members_as_percent_of_their_mean_size": 34.2}, "LAK, whole hole against r²SCAN, whole hole": {"on_each_member's_sign": {"agree": 64, "disagree": 0}, "on_each_pair's_order": {"agree": 1536, "disagree": 0, "too_close_to_tell": 480}, "mean_difference": -0.0281, "mean_absolute_difference_as_percent_of_the_mean_size": 0.0, "mean_absolute_difference_in_changes_between_members_as_percent_of_their_mean_size": 9.6}}}]}